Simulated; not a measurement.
{"fragment": "BHOC(CH3)(CHC(CH3)(O))", "formula": "BC5H8O2", "face": "Rh(111)", "about": "Part of a network of reactions for the thermal atomic layer deposition of Rh on itself. The slab was cut from the crystal at rev-vdW-DF2's lattice (a = 3.811 Å), and is 6.6 Å thick, with its lowest 50% of atoms held. In rev-vdW-DF2's tests of this slab with Cl, CO and an adatom, a finer k-mesh than the energies' moved an energy of adsorption by up to 0.01 eV (0.6%), a wider cell (where the site was the same) by 0.04 eV (2.1%), and more held layers by 0.06 eV (3.0%), where the percentages are of those energies' mean size. The clean slab has no moment in rev-vdW-DF2, but r²SCAN+rVV10 has a magnetic state that is 3 meV an atom lower, which isn't used.", "method": "Plane-wave PAW DFT. rev-vdW-DF2 made the structures and vibrations, from starts that learned potentials proposed, and r²SCAN+rVV10, optB88-vdW and RPBE are single points on those structures. optB88-vdW is close kin to rev-vdW-DF2, so their agreement shows little, and RPBE has no dispersion, so it binds large fragments too weakly. A star marks what is adsorbed. Each fragment is alone in its cell on a clean face, where a film that grows is crowded and rough. Energies are electronic, with no zero-point energy unless they say so. The slab is Rh64, with its lowest 32 atoms held, in a cell of 1.01 nm² by 25 Å, with a dipole correction. Its k-mesh is 2×2 shifted for structures and 3×3 shifted for energies, which are extrapolated from a Gaussian smearing of 0.2 eV. Each energy had a search for lower electronic states. rev-vdW-DF2's also tested for a magnet, and the other methods have spin only where it found one. Free molecules and solids were relaxed in rev-vdW-DF2 too, in cells and meshes of their own, and each method has one cutoff for them and the slab. Atoms count as bonded within 1.22 times the sum of their covalent radii plus 0.1 Å, and hollows of different stacking aren't told apart. Wavenumbers are with the slab held still, so by the reduced mass the stretch of a bond to one of its atoms is too low, by up to about half where that atom is much the lighter.", "search": "The learned potential PET-MAD relaxed 112 starts, which were made by docking it at random sites. It then tried 96 changes to the lowest. Another learned potential relaxed 144 more starts. DFT relaxed 4 of the proposed structures.", "known_errors": ["Against 9 binding energies of H, O and small molecules on Ru, Rh and Ir, derived from measurements, the mean absolute error was 0.33 eV (29% of the mean size) in rev-vdW-DF2, 0.49 (43%) in r²SCAN+rVV10, 0.33 (29%) in optB88-vdW and 0.29 (25%) in RPBE. In rev-vdW-DF2, all of them were too strong. RPBE's error is mostly that of NH₃ and two alkanes, which it binds too weakly or not at all. In rev-vdW-DF2, 7 differences between them of over 0.2 eV (0.61 on average) were 25% off, and 100% had the right sign. So rev-vdW-DF2 missed our pass mark (0.2 eV and 25%, with differences under 50% off and 85% right in sign). Trends between faces are barely tested. No measured case had a halogen, a precursor or a large ligand, or was on Mo or a compound.", "A random 75 early fragments were searched again, about three times as hard and from another seed. In rev-vdW-DF2 that found a state over 0.1 eV lower (3% of a mean formation energy) in 6 of them, by at most 0.8 eV. The larger ones among them had had about 50 to 65 starts on PET-MAD, where later ones have 112."], "first_starts_that_became_something_else_on_PET-MAD": {"BOC(CH3)(CHC(CH3)(O))* + H*": 26, "cyclo[BC(CH3)(CHC(CH3)(O))O]* + H*": 20, "cyclo[BHOC(CH3)CHC(CH3)O]*": 6, "[CH3][C]([O])[CH]1[BH]2[O][C]21[CH3]*": 1, "others": 1}, "formation_energy_eV": {"reaction": "BH3(g) + 2 H2O(g) + 5 CH4(g) → BHOC(CH3)(CHC(CH3)(O))* + 9.5 H2(g)", "rev-vdW-DF2": 1.53, "r²SCAN+rVV10": 1.7, "optB88-vdW": 1.61, "RPBE": 4.57, "range": "3.04 eV, 129% of their mean size (0.17 eV without RPBE)", "signs": "agree"}, "in_rev-vdW-DF2": {"bonded": "B to 3 Rh; H to 1 Rh; C to 1 Rh (×3); O to 2 Rh", "bonds_to_the_slab_Å": {"B1–Rh(s)": [2.09, 2.13, 2.13], "H2–Rh(s)": [1.68], "C4–Rh(s)": [2.17], "C9–Rh(s)": [2.25], "C11–Rh(s)": [2.11], "O16–Rh(s)": [2.17, 2.2]}, "own_bonds_Å": {"B1–H2": 1.46, "B1–O3": 1.38, "O3–C4": 1.42, "C4–C5": 1.5, "C4–C9": 1.44, "C9–C11": 1.48, "C11–C12": 1.51, "C11–O16": 1.37}, "bader_charge_e": -0.27, "bader_charges_e": {"B1": 1.13, "O3": -1.28, "C4": 0.41, "C5": 0.04, "C9": -0.08, "C11": 0.49, "C12": 0.03, "O16": -0.95}, "work_function_eV": {"clean": 5.43, "with_it": 4.65}, "d_band_centre_of_the_bonded_atoms_when_clean_eV": -1.77, "largest_move_of_a_slab_atom_Å": 0.3, "wavenumbers_cm-1": "85 130 134 172 190 224 226 240 286 298 323 345 355 422 441 459 468 507 555 624 734 802 865 914 951 985 991 999 1057 1127 1159 1190 1240 1340 1350 1382 1403 1407 1415 1426 1722 2907 2915 2965 2974 3015 3026 3039", "poses_and_their_eV_above_it_on_the_structures_mesh": [["B to 3 Rh; H to 1 Rh; C to 1 Rh (×3); O to 2 Rh", 0.0], ["B to 3 Rh; H to 1 Rh; C to 1 Rh (×3); O to 1 Rh", 0.05], ["B to 3 Rh; H to 1 Rh; C to 1 Rh (×3); O to 2 Rh", 0.09], ["B to 3 Rh; H to 1 Rh; C to 1 Rh (×2); O to 1 Rh", 0.39]], "structure_Å": "B1 0.00 0.00 1.42; H2 -1.20 -0.73 1.81; O3 0.68 0.40 2.56; C4 1.91 1.08 2.35; C5 1.94 2.34 3.18; H6 2.90 2.86 3.07; H7 1.13 3.02 2.86; H8 1.78 2.09 4.24; C9 3.12 0.32 2.19; H10 4.02 0.80 2.58; C11 3.28 -1.14 2.03; C12 4.25 -1.83 2.96; H13 3.80 -1.91 3.96; H14 5.20 -1.27 3.03; H15 4.47 -2.85 2.60; O16 2.16 -1.90 1.75; Rh(s) 1.25 -0.98 0.01; Rh(s) -0.13 1.51 -0.02; Rh(s) -1.46 -0.89 0.16; Rh(s) 2.54 1.40 0.30; Rh(s) 3.98 -0.90 0.05; Rh(s) 2.57 -3.26 0.07"}, "run_times": ["a search for a fragment's poses with the learned potential PET-MAD (80 atoms): 751 s on 16 vCPUs (AMD EPYC).", "relaxations with a learned potential, and not DFT (80 atoms): 31 s on one shared H100.", "rev-vdW-DF2 relaxation of a slab, 5 runs (64 to 80 atoms): 27 to 372 s each on 16 vCPUs (AMD EPYC).", "rev-vdW-DF2 single point on a slab, with a search for lower electronic states, 4 runs (64 to 80 atoms): 18 to 404 s each on 16 vCPUs (AMD EPYC).", "r²SCAN+rVV10 single point on a slab, with a search for lower electronic states, 2 runs (64 to 80 atoms): 101 to 230 s each on 16 vCPUs (AMD EPYC).", "optB88-vdW single point on a slab, with a search for lower electronic states, 2 runs (64 to 80 atoms): 40 to 111 s each on 16 vCPUs (AMD EPYC).", "RPBE single point on a slab, with a search for lower electronic states, 2 runs (64 to 80 atoms): 29 to 39 s each on 16 vCPUs (AMD EPYC).", "rev-vdW-DF2 force constants of an adsorbate by finite differences in the DFT code, 3 runs (80 atoms): 581 to 657 s each on 16 vCPUs (AMD EPYC)."]}